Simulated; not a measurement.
{"material": "amorphous Al₅₅Ti₃₀Y₁₅ oxide", "nominal_atomic_percent": {"Al": 20.75, "O": 62.26, "Ti": 11.32, "Y": 5.66}, "how_its_cells_were_made": "The learned potential PET-MAD-S 1.6 cooled 6 melts of about 98 atoms (starting temperature 3300 to 3600 K) at 72 to 79 K/ps, with its pressure corrected to DFT's, to 45% of their starting temperature, and then to 300 K in a few ps. VASP, in r²SCAN+rVV10 without spin, then relaxed each glass's atoms and volume at 0 K. Springs kept the hot anions from pairing. So fast a quench leaves more disorder than a real glass has, and the composition may really crystallise or unmix.", "cell": "Number 6 of 6. One cell's values scatter about the glass's.", "atoms_in_the_cell": {"Al": 21, "O": 61, "Ti": 11, "Y": 5}, "structure": {"method": "A learned potential's quench, last relaxed in r²SCAN+rVV10 by our DFT code.", "cubic_cell_side_angstrom": 10.43, "positions_angstrom": {"Al": [[7.1, 4.95, 2.67], [5.82, 1.89, 4.15], [4.96, 3.1, 7.25], [1.45, 0.7, 0.68], [8.9, 3.91, 0.45], [3.58, 3.95, 4.83], [9.66, 5.78, 3.66], [8.2, 8.88, 8.13], [7.71, 9.85, 4.72], [3.09, 4.13, 0.33], [4.91, 9.54, 5.42], [8.65, 0.01, 1.87], [2.98, 0.52, 6.71], [7.4, 7.66, 2.27], [2.62, 5.27, 7.64], [6.25, 9.81, 0.19], [9.07, 2.34, 3.49], [0.93, 3.3, 9.37], [5.49, 0.28, 8.25], [7.46, 3.71, 5.46], [0.74, 7.12, 6.02]], "O": [[6.04, 8.52, 1.32], [5.64, 6.57, 9.72], [8.52, 2.62, 9.67], [1.86, 3.93, 4.54], [7.31, 3.83, 1.35], [5.08, 0.52, 9.96], [9.38, 0.03, 7.97], [4.45, 3.12, 0.7], [8.73, 8.7, 1.65], [1.33, 1.04, 6.29], [1.76, 2.09, 10.22], [0.97, 8.33, 2.3], [3.2, 6.9, 8.04], [4.84, 9.39, 7.2], [8.13, 5.27, 9.76], [7.86, 9.17, 6.34], [3.83, 8.38, 9.94], [3.45, 7.58, 2.44], [2.27, 7.13, 5.13], [8.48, 6.14, 2.4], [5.72, 3.9, 8.62], [9.31, 8.43, 9.59], [7.48, 0.5, 0.73], [4.24, 1.49, 7.46], [0.36, 9.13, 5.44], [0.03, 2.73, 8.03], [6.87, 1.38, 8.09], [0.4, 1.91, 3.88], [3.34, 10.25, 5.11], [8.16, 7.09, 7.83], [0.95, 5.47, 7.04], [5.15, 7.92, 4.92], [5.51, 1.32, 2.38], [8.64, 0.48, 3.57], [9.72, 6.68, 5.13], [6.59, 9.16, 8.95], [2.44, 4.29, 9.1], [4.09, 2.51, 3.95], [3.57, 4.12, 6.63], [7.37, 2.73, 3.85], [6.0, 6.25, 2.1], [4.29, 5.31, 4.08], [0.04, 4.52, 10.25], [0.64, 7.98, 7.66], [2.3, 9.76, 7.82], [10.32, 0.21, 1.37], [6.12, 0.26, 4.86], [9.63, 4.08, 4.2], [2.34, 3.52, 1.88], [7.74, 4.74, 6.93], [0.77, 5.61, 2.68], [3.31, 5.83, 0.77], [8.67, 2.42, 6.17], [2.57, 0.65, 2.06], [9.73, 3.02, 1.91], [7.5, 8.33, 3.88], [1.08, 7.21, 10.4], [7.16, 5.17, 4.42], [5.82, 2.98, 5.74], [1.38, 9.66, 10.16], [5.7, 6.53, 7.19]], "Ti": [[1.82, 6.84, 1.74], [0.5, 9.88, 7.05], [3.79, 6.99, 4.2], [4.97, 7.66, 8.31], [0.92, 3.61, 2.93], [6.9, 5.39, 8.43], [10.33, 8.74, 0.61], [3.91, 1.98, 2.1], [2.23, 8.37, 9.09], [4.83, 7.02, 0.93], [8.67, 1.84, 7.99]], "Y": [[1.39, 10.33, 3.87], [0.37, 3.2, 5.97], [6.38, 2.36, 10.38], [9.93, 6.28, 8.88], [7.42, 6.96, 5.7]]}}, "density": {"method": "The volume that VASP's r²SCAN+rVV10 gave after the learned potential's quench.", "known_error": "It was 4% from the measured density (root mean square) in 45 oxide glasses and dense films.", "g_per_cm3": 3.68}, "thermal_conductivity": {"method": "Calculated by the harmonic theory of Allen and Feldman, in r²SCAN+rVV10 without spin, by our plane-wave PAW DFT code. That relaxed the cell's atoms again at its volume, to 0.003 eV/Å, and found its force constants by perturbation theory, at 500 eV and Γ. They were interpolated to 4×4×4 wavevectors, with the long-ranged forces of the Born charges. A mode's diffusivity sums its couplings to the others by the heat flux, and we gave that sum's delta function a Gaussian's standard deviation of 1.4 meV, which is four spacings of the lower half of the modes. The modes have Bose–Einstein statistics, and the structure is frozen at every temperature. Anharmonicity, the long free paths of sound waves, any electrons' heat and a film's interfaces are left out.", "known_error": "It usually reads low, and it failed its check on films. For about 55 bulk oxide glasses at room temperature, it gave a median 0.8 of the measured value, and 0.65 to 1.1 for eight in ten. About a quarter of those were measured as diffusivities, which we multiplied by our own heat capacities. For 19 oxide and nitride films the median was 0.8 too, but that range was 0.5 to 1.6, and it predicted the changes between one laboratory's films no better than assuming none. In–Zn and In–Ga–Zn oxides read 0.45 to 0.75, and no oxide of Hf or Zr could be checked. Other temperatures are nearly unchecked, and the cold values can be much lower still, as Si₃N₄'s was at 100 K.", "at_300_k_w_per_m_k": 1.21, "along_x_y_and_z_at_300_k_w_per_m_k": [1.26, 1.15, 1.21], "by_temperature_w_per_m_k": {"100 K": 0.516, "150 K": 0.773, "200 K": 0.965, "250 K": 1.11, "300 K": 1.21, "400 K": 1.34, "500 K": 1.41, "600 K": 1.46}}, "dielectric_response": {"method": "Perturbation theory in r²SCAN+rVV10 by our DFT code, on a shifted 2×2×2 mesh, with the ions' part from the harmonic modes at Γ. One soft mode can dominate that part in a cell.", "known_error": "These weren't themselves checked against measurements. In 356 oxide cells both constants were a median 2% above those of a method in VASP, whose static constant erred by about 25% against measured oxides. That one was 1.6 to 1.8 times too high for five of nine films with much La or Zr, and only 0.4 to 0.6 of the four highest measured constants, those of Nb₂O₅, SrTa₂O₆, LaLuO₃ and a bismuth borate.", "electronic_dielectric_constant": 3.65, "static_dielectric_constant": 14.7, "mean_born_charges_e": {"Al": 2.96, "O": -2.11, "Ti": 4.31, "Y": 3.81}}, "run_times": ["r²SCAN+rVV10 relaxation, perturbation theory with a field and Allen–Feldman sums in our DFT code (98 atoms): 440 s on 16 vCPUs (AMD EPYC)."]}